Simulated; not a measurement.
{"formula": "Bi3NF6", "space_group": "Pbcm", "property": "Bader charges", "method": {"name": "r²SCAN, with Bader's analysis of the density", "program": "our DFT code", "known_error": "In our tests on over 100 crystals, our DFT code's and VASP's mean charges of an element differed by 0.01 e in the median, and by about 0.3 e at most, in perchlorates, where our DFT code's match a calculation with all the electrons."}, "notes": ["Sites are numbered by element in the order of the structure's list, and are given only where an element's atoms differ by 0.05 e or more.", "A Bader charge is not an oxidation state: in a salt it's usually smaller, and in an alloy it also counts how the atoms share the space.", "Our own script averages the atoms' charges, and gives any maximum of the density on a bond between two like atoms of a non-metal or metalloid to those atoms.", "The values leave out spin–orbit coupling.", "The remaining notes are on the crystal's structure and ground state.", "Without spin–orbit coupling, the gap in r²SCAN of a compound of Pb, Bi or Po can be far wider than the real one, as it is in PbTe and Bi₂Te₃.", "With spin–orbit coupling a gap in r²SCAN is usually too narrow, so it needn't be nearer the real one than the gap without."], "caution": "The crystal's structure or ground state is in some doubt; see the notes after the results.", "values": {"mean_charges_e": {"Bi": 2.06, "N": -1.46, "F": -0.79}, "charges_of_unlike_sites_e": {"Bi1": 2.29, "Bi2": 1.95}, "mean_basin_volumes_Å3": {"Bi": 18.5, "N": 13.2, "F": 14.2}}, "structure": {"cell": {"a": 5.791, "b": 5.712, "c": 18.61}, "sites": [["Bi", "4d", 0.2187, 0.0293, 0.25], ["Bi", "8e", 0.2968, 0.0098, 0.5685], ["N", "4c", 0.5133, 0.25, 0], ["F", "4c", 0.0087, 0.25, 0], ["F", "4d", 0.3908, 0.3795, 0.25], ["F", "8e", 0.028, 0.736, 0.1784], ["F", "8e", 0.3742, 0.047, 0.1281]], "relaxed_in": "r²SCAN", "starting_structure": "a calculated one from the Materials Project"}, "ground_state": {"method": "r²SCAN", "program": "our DFT code", "energy_above_hull_meV_per_atom": 66, "magnetic_order": "none"}, "notes_on_the_results": {"notes": ["The remaining notes are on the crystal's structure and ground state.", "The ground state's band edges weren't searched for again with spin–orbit coupling, so its gap with that may be too wide."]}, "run_times": {"this_property": ["Our DFT code, r²SCAN single point with Bader charges (40 atoms, 80 k-points): 23 s on 16 vCPUs (AMD EPYC)."]}}